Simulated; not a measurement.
{"formula": "LaAlTeO6", "space_group": "P-31c", "property": "band gap under pressure", "method": {"name": "r²SCAN, from cells of slightly less and more volume with the shape and atoms relaxed, at 0 K", "program": "dft", "known_error": "In our tests of r²SCAN on nine mostly stiff crystals without moments, the gap's dE/d ln V was on average 1.0 eV from the measured one and its dE/dP 7 meV per GPa, though a soft crystal's error per GPa can be many times that."}, "notes": ["The slopes leave out spin–orbit coupling, which can change them.", "The remaining notes are on the crystal's structure and ground state.", "The gap in r²SCAN is typically 20 to 30% too narrow, by our tests."], "structure": {"cell": {"a": 5.069, "c": 10.484}, "sites": [["La", "2b", 0, 0, 0], ["Al", "2c", "1/3", "2/3", 0.25], ["Te", "2d", "2/3", "1/3", 0.25], ["O", "12i", 0.0018, 0.3771, 0.1478]], "relaxed_in": "r²SCAN", "starting_structure": "a calculated one from the Alexandria database"}, "values": {"gap_slope_with_pressure_meV_per_GPa": 41.6, "gap_slope_with_log_volume_eV": -6.13, "least_direct_gap_slope_with_log_volume_eV": -6.8, "hydrostatic_bulk_modulus_GPa": 148}, "ground_state": {"method": "r²SCAN", "program": "dft", "energy_above_hull_meV_per_atom": 0, "band_gap_eV": 4.51, "band_gap_with_spin_orbit_eV": 4.51, "magnetic_order": "none"}, "notes_on_the_results": {"notes": ["With 2% less and more volume (steps of 0.02 in ln V), and the shape and atoms relaxed, the pressure changes by +3.07 and −2.83 GPa, which is a bulk modulus of 148 GPa. Each 1% of volume changes a by 0.26% and c by 0.49%.", "The r²SCAN gap changes by +123 meV when squeezed and by −123 meV when stretched, so dE/d ln V is −6.13 eV and dE/dP is 41.6 meV per GPa.", "The least direct gap changes by +136 meV when squeezed and by −136 meV when stretched, so its dE/d ln V is −6.80 eV and its dE/dP is 46.1 meV per GPa."]}, "run_times": {"this_property": ["r²SCAN relaxation in a fixed cell, 5 runs (18 atoms, 256 k-points): from 10 s (1 step) to 14 s (4 steps) on 16 vCPUs, summing to 61 s.", "r²SCAN single point with band energies, 3 runs (18 atoms, 48 k-points, bands at 30 k-points): 10 to 13 s each on 4 vCPUs (AMD EPYC), summing to 34 s.", "Together these used 19 vCPU-minutes."]}}